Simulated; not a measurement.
{"formula": "CaSnS2F", "space_group": "P4/nmm", "property": "plasma frequency and Fermi velocity", "method": {"name": "r²SCAN+rVV10", "program": "The DFT code and BoltzTraP2 26.3.1", "known_error": "In our tests on 28 metals, its plasma frequencies missed the measured ones by 13% in the median and were mostly too high, most of all in the magnets Fe and FeSn, at 1.7 and 2.6 times the measured."}, "notes": ["BoltzTraP2 interpolated the bands from 270 irreducible k-points. The sums over the Fermi surface are at 300 K, without spin–orbit coupling. The plasma frequency is Drude's, unscreened. All electrons are taken to have one mean free path λ, which isn't calculated. Correlations that make electrons heavier are left out."], "caution": "Some of these results are doubtful; see the notes after them.", "structure": {"origin_choice": 2, "cell": {"a": 3.761, "c": 14.019}, "sites": [["Ca", "2c", 0.25, 0.25, 0.0967], ["Sn", "2c", 0.25, 0.25, 0.6426], ["S", "2c", 0.25, 0.25, 0.396], ["S", "2c", 0.25, 0.25, 0.814], ["F", "2a", 0.75, 0.25, 0]], "relaxed_in": "r²SCAN+rVV10", "starting_structure": "a calculated one from the Alexandria database"}, "values": {"plasma_frequency_eV": 4.17, "rms_fermi_velocity_1e5_m_per_s": 10.2, "resistivity_times_mean_free_path_1e-16_ohm_m2": 29.0, "lowest_plasma_frequency_eV": 0.12, "highest_plasma_frequency_eV": 5.11, "resistivity_times_mean_free_path_along_best_axis_1e-16_ohm_m2": 19.3, "resistivity_times_mean_free_path_along_worst_axis_1e-16_ohm_m2": null}, "ground_state": {"method": "r²SCAN+rVV10", "program": "dft", "energy_above_hull_meV_per_atom": 45, "magnetic_order": "none"}, "notes_on_the_results": {"notes": ["The plasma frequency is 5.11 eV in the ab plane and 0.12 along c, with a root mean square of 4.17. On their own k-mesh, these sums have 0.13 states per eV and atom at the Fermi level.", "The resistivity times λ is 19.3 × 10⁻¹⁶ Ω m² in the ab plane and 35000 along c, with a harmonic mean of 29.0. A product of over 999 isn't given as a value, since it is only rough, and the k-mesh's noise can make it far too low.", "A plasma frequency under 0.2 eV may be mostly the k-mesh's noise."]}, "run_times": {"this_property": ["r²SCAN+rVV10 single point with band energies, 5 runs (10 atoms, 256 k-points): from 8 s (bands at 56 k-points) to 18 s (bands at 320 k-points) on 16 vCPUs (AMD EPYC), summing to 58 s.", "BoltzTraP2, band interpolation and Boltzmann transport, 3 runs (10 atoms, 2 bands): from 3 s (56 irreducible k-points) to 4 s (112 irreducible k-points) on 4 vCPUs (AMD EPYC), summing to 10 s.", "Together these used 16 vCPU-minutes."]}}